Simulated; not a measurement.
{"formula": "Sr2Zr7O16", "space_group": "R-3", "property": "Raman spectrum", "method": {"name": "harmonic modes at Γ, from force constants, Born charges and Raman tensors by perturbation theory in r²SCAN, with Placzek's formula for a powder's areas at 532 nm and 300 K, off resonance", "program": "The DFT code, with our own scripts for the modes, their symmetries and their areas", "known_error": "In our tests on 40 insulators, half of 110 measured Raman lines were met within 1.4%, and nine in ten within 7%; the line of largest area was the one that is measured strongest in 8 of 10 crystals (whose spectra we took from memory), and no efficiency was set against a measured one."}, "notes": ["Strongest means of largest area. Widths aren't calculated, and a narrow line may stand taller.", "Only a few kinds of bond are examined in naming a mode's motion, so it may also stretch others.", "The remaining notes are on the crystal's structure and ground state.", "The gap in r²SCAN is typically 20 to 30% too narrow, by our tests."], "caution": "Some of these results are doubtful; see the notes after them.", "values": {"lines_allowed_by_symmetry": 24, "strongest_line_cm-1": 309, "strongest_line_percent_of_area": 10, "strongest_line_efficiency_1e-9_per_cm_per_sr": 58, "total_efficiency_1e-9_per_cm_per_sr": 550, "lines": [{"frequency_cm-1": 128, "symmetry": "Eg", "area_percent_of_strongest": 21, "kinetic_energy_and_motion": "Zr 89%"}, {"frequency_cm-1": 136, "symmetry": "Ag", "area_percent_of_strongest": 7, "kinetic_energy_and_motion": "Sr 85%"}, {"frequency_cm-1": 149, "symmetry": "Eg", "area_percent_of_strongest": 19, "kinetic_energy_and_motion": "Sr 70%, Zr 28%"}, {"frequency_cm-1": 181, "symmetry": "Ag", "area_percent_of_strongest": 39, "kinetic_energy_and_motion": "Zr 82%"}, {"frequency_cm-1": 190, "symmetry": "Eg", "area_percent_of_strongest": 67, "kinetic_energy_and_motion": "Zr 58%, Sr 24%, O 18%"}, {"frequency_cm-1": 211, "symmetry": "Ag", "area_percent_of_strongest": 1, "kinetic_energy_and_motion": "O 83%"}, {"frequency_cm-1": 216, "symmetry": "Eg", "area_percent_of_strongest": 97, "kinetic_energy_and_motion": "Zr 54%, O 42%"}, {"frequency_cm-1": 226, "symmetry": "Ag", "area_percent_of_strongest": 11, "kinetic_energy_and_motion": "Zr 63%, O 36%"}, {"frequency_cm-1": 277, "symmetry": "Ag", "area_percent_of_strongest": 11, "kinetic_energy_and_motion": "Zr 66%, O 30%"}, {"frequency_cm-1": 282, "symmetry": "Eg", "area_percent_of_strongest": 95, "kinetic_energy_and_motion": "O 81%, Zr 18%"}, {"frequency_cm-1": 309, "symmetry": "Eg", "area_percent_of_strongest": 100, "kinetic_energy_and_motion": "O 77%, Zr 22%"}, {"frequency_cm-1": 313, "symmetry": "Ag", "area_percent_of_strongest": 40, "kinetic_energy_and_motion": "O 87%"}, {"frequency_cm-1": 375, "symmetry": "Eg", "area_percent_of_strongest": 36, "kinetic_energy_and_motion": "O 93%"}, {"frequency_cm-1": 382, "symmetry": "Ag", "area_percent_of_strongest": 54, "kinetic_energy_and_motion": "O 99%"}, {"frequency_cm-1": 385, "symmetry": "Eg", "area_percent_of_strongest": 57, "kinetic_energy_and_motion": "O 83%, Zr 17%; stretches Zr–O"}, {"frequency_cm-1": 416, "symmetry": "Ag", "area_percent_of_strongest": "<1", "kinetic_energy_and_motion": "O 73%, Zr 27%"}, {"frequency_cm-1": 459, "symmetry": "Eg", "area_percent_of_strongest": 54, "kinetic_energy_and_motion": "O 97%; stretches Zr–O"}, {"frequency_cm-1": 463, "symmetry": "Ag", "area_percent_of_strongest": 39, "kinetic_energy_and_motion": "O 99%; stretches Zr–O"}, {"frequency_cm-1": 509, "symmetry": "Ag", "area_percent_of_strongest": 76, "kinetic_energy_and_motion": "O 81%, Zr 19%"}, {"frequency_cm-1": 541, "symmetry": "Eg", "area_percent_of_strongest": 12, "kinetic_energy_and_motion": "O 99%; stretches Zr–O"}, {"frequency_cm-1": 573, "symmetry": "Ag", "area_percent_of_strongest": 11, "kinetic_energy_and_motion": "O 99%; stretches Zr–O"}, {"frequency_cm-1": 585, "symmetry": "Eg", "area_percent_of_strongest": 74, "kinetic_energy_and_motion": "O 98%; stretches Zr–O"}, {"frequency_cm-1": 713, "symmetry": "Eg", "area_percent_of_strongest": 23, "kinetic_energy_and_motion": "O 100%; stretches Zr–O"}, {"frequency_cm-1": 774, "symmetry": "Ag", "area_percent_of_strongest": 17, "kinetic_energy_and_motion": "O 95%; stretches Zr–O"}], "optical_modes_by_where_symmetry_allows_them": {"Raman": "12Ag + 12Eg", "infrared": "12Au + 12Eu"}, "mean_electronic_permittivity": 4.47}, "structure": {"cell": {"a": 6.417, "c": 26.833}, "sites": [["Sr", "6c", 0, 0, 0.3335], ["Zr", "3a", 0, 0, 0], ["Zr", "18f", 0.0015, 0.3715, 0.885], ["O", "6c", 0, 0, 0.2367], ["O", "6c", 0, 0, 0.4283], ["O", "18f", 0.0057, 0.2802, 0.9577], ["O", "18f", 0.0135, 0.2898, 0.1367]], "relaxed_in": "r²SCAN", "starting_structure": "a calculated one from the Materials Project"}, "ground_state": {"method": "r²SCAN", "program": "dft", "energy_above_hull_meV_per_atom": 0, "magnetic_order": "none"}, "notes_on_the_results": {"notes": ["The line at 216 cm⁻¹ is 97% as strong as the strongest, so a small error could make them change places.", "For the three strongest lines, the sites with at least 15% of the kinetic energy are: O3 (59%) and Zr2 (22%) in the Eg line at 309 cm⁻¹; Zr2 (54%) and O4 (33%) in the Eg line at 216 cm⁻¹; O3 (47%), O4 (31%) and Zr2 (18%) in the Eg line at 282 cm⁻¹. An element's sites are numbered in the structure's order.", "A separate calculation of its harmonic spectrum, by frozen waves, found no imaginary mode at its own wavevectors."]}, "run_times": {"this_property": ["r²SCAN DFPT Γ-point phonons, permittivity and Born charges with their ground state (25 atoms, 32 k-points, further k-points of its own for the field's response): 51 s on 16 vCPUs (AMD EPYC).", "r²SCAN DFPT Raman tensors and χ⁽²⁾ with their ground state (25 atoms, 3×3×3 k-mesh, further k-points of its own for the field's response): 59 s on 16 vCPUs (AMD EPYC).", "Together these used 29 vCPU-minutes."]}}